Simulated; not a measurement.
{"subject": "The resistance of narrow polycrystalline lines, built up from calculated scattering by phonons, walls and grain boundaries", "material": "Ru", "structure_type": "hcp", "space_group": "P6_3/mmc (194)", "assumed_line": "The line is assumed, and isn't taken from a real process. It fills a rectangular trench twice as deep as it's wide, at 295 K. Any liner covers both sides and the floor, and carries no current. The conductor is pure and fully ordered. Its grains are randomly oriented, each fills the whole section, and they meet on flat boundaries at right angles to the line. Unless stated, a grain is as long as the conductor is wide, and all four walls scatter every electron diffusely. What liner a conductor really needs isn't calculated.", "method": {"phonons": "Plane-wave PAW DFT, in r²SCAN, PBEsol and LAK (the meta-GGA of Lebeda, Aschebrock and Kümmel), of which the first is the main method. Each functional that has a value relaxed the perfect crystal at 0 K, without spin–orbit coupling, and the linearised Boltzmann equation was solved with its harmonic phonons and their couplings. That leaves out thermal expansion, anharmonicity, point defects, and scattering by other electrons or by spins. The program warns that its PAW datasets aren't fitted to LAK, but in five crystals ones made in the run, with relaxed cores, changed that bulk resistivity by under 0.3%.", "walls": "The section was then solved on the bulk's Fermi surface in the relaxation-time approximation, with each state's transport time from the nearest patch of that solution. Resistivities are averaged over 192 orientations, as for long grains in series. Surface states, confinement and changes of width along the line are left out, so a conductor under 5 nm wide gets no value.", "boundaries": "A boundary's specific resistance is from its Landauer transmission at 300 K in the same functional, less the perfect crystals' ballistic resistance, on a structure that r²SCAN relaxed at its own lattice from learned potentials' proposals. The mean is over clean, asymmetric, high-angle boundaries, drawn at random from those that fit a small cell. So it has no twin, low-angle boundary or impurity, unlike a real line's. The search may have missed a boundary's lowest form. All methods share a conductor's boundaries, so their agreement leaves out that sample's error.", "sum": "That mean, divided by the grains' length, is added to the single crystals' resistivity, by Matthiessen's rule. The resistance is that sum divided by the conductor's area inside any liner. Nothing is fitted to a measurement. In a test of that rule, free electrons with four metals' paths were traced through planes of the same transmission in a 12 nm trench. The lines came out about 3 to 13% over the sum if the planes passed all angles alike, most of all copper's, and 8 to 13% under it if they were smooth thin barriers, which reflect more at grazing angles.", "runs": "The table of runs leaves out the boundaries', the faces' and any other conductor's."}, "lab_checks": {"whole_lines": "No whole line was compared with a measurement. Its parts' methods were, on some conductors, and their errors carry over, not necessarily alike in each conductor.", "bulk": "This method passed its lab check on elemental metals. At room temperature the main method differed from the measured phonon-limited resistivities of 7 nonmagnetic cubic metals by 8% on average (6 too low), and gave no value for one hexagonal one. In the one magnet, whose scattering by spins it leaves out, it was 55% too low. It differed from less certain values for Ru by 13% on average (all too low).", "diffuse_walls": "This model passed its lab check on elemental metals' films. With diffuse faces the main method differed from 16 measured rises in resistivity of thin single-crystal films, of 6 elemental metals and nearly all from one laboratory, by 39% on average (12 too low), where our limit for passing is 50%, and gave about half of the one magnet's. It differed from 12 less certain values by a factor of 1.5 on average. An earlier study of this model missed a stricter limit on more films. Lines are unchecked. No compound has a firm check.", "elements'_general_boundaries": "This method missed its lab check. As a share of what measured polycrystals show for each boundary crossed, which is itself uncertain by up to twofold, the median resistance of three to five clean general boundaries was about 110% in Al, 30% in Cu and 30% in Ni. Against less certain measurements it was about 110% in Ag, 50% in Au and 90% in Mo. In Zn the search gave too few boundaries to compare. Earlier studies by this method missed too, as real boundaries in bulk metals resisted more than the calculated ones.", "elements'_coincidence_boundaries": "This method missed its lab check. As a share of what measured polycrystals show for each boundary crossed, which is itself uncertain by up to twofold, the median resistance of clean coincidence boundaries was about 90% in Al, 20% in Cu and 20% in Ni. Against less certain measurements it was about 50% in Au and 80% in Mo. Aluminium's coherent twin resisted 9 times as much as in its one measurement, in each of two programs. Earlier studies by this method missed too, as real boundaries in bulk metals resisted more than the calculated ones."}, "our_tests": "In r²SCAN, this crystal's films and square lines of 5 to 20 nm on the Cartesian axes differ by up to 1.5% between the relaxation-time approximation and a fuller solution.", "doubts": ["Some of these results are doubtful; see the notes after them."], "calculated_inputs": {"r²SCAN": {"bulk_resistivity_averaged_over_directions_uOhm_cm": 6.45, "bulk's_current_weighted_mean_free_path_nm": {"along a": 8.98, "along c": 8.51}, "boundaries_calculated": 24, "their_mean_specific_resistance_fOhm_m2": 0.718, "its_standard_error_percent": 2.5, "their_least_and_most_fOhm_m2": [0.516, 0.859]}, "PBEsol": {"bulk_resistivity_averaged_over_directions_uOhm_cm": 5.99, "bulk's_current_weighted_mean_free_path_nm": {"along a": 9.49, "along c": 9.0}, "boundaries_calculated": 24, "their_mean_specific_resistance_fOhm_m2": 0.719, "its_standard_error_percent": 2.4, "their_least_and_most_fOhm_m2": [0.517, 0.86]}, "LAK": {"bulk_resistivity_averaged_over_directions_uOhm_cm": 8.27, "bulk's_current_weighted_mean_free_path_nm": {"along a": 7.43, "along c": 7.05}, "boundaries_calculated": 24, "their_mean_specific_resistance_fOhm_m2": 0.724, "its_standard_error_percent": 2.5, "their_least_and_most_fOhm_m2": [0.519, 0.869]}}, "trench_widths_nm": [6, 8, 10, 12, 15, 20, 30, 50], "resistivity_with_no_liner_in_r²SCAN_by_width_uOhm_cm": {"phonons": 6.45, "walls": [6.09, 4.55, 3.63, 3.01, 2.39, 1.77, 1.16, 0.677], "boundaries": [12.0, 8.97, 7.18, 5.98, 4.79, 3.59, 2.39, 1.44], "whole": [24.5, 20.0, 17.3, 15.4, 13.6, 11.8, 10.0, 8.56]}, "resistance_by_width_Ohm_per_um": {"with no liner": {"r²SCAN": [3400, 1560, 863, 536, 303, 148, 55.5, 17.1], "PBEsol": [3330, 1520, 838, 519, 292, 142, 52.9, 16.2], "LAK": [3710, 1720, 965, 606, 346, 172, 66.1, 20.9]}, "with a 0.5 nm liner": {"r²SCAN": [4830, 2000, 1050, 626, 341, 161, 58.6, 17.6], "PBEsol": [4740, 1960, 1020, 608, 330, 154, 55.9, 16.7], "LAK": [5220, 2200, 1160, 704, 389, 187, 69.6, 21.5]}, "with a 1 nm liner": {"r²SCAN": [null, 2680, 1300, 743, 388, 176, 61.9, 18.2], "PBEsol": [null, 2620, 1270, 722, 376, 169, 59.1, 17.2], "LAK": [null, 2920, 1440, 832, 441, 204, 73.4, 22.1]}, "with a 2 nm liner": {"r²SCAN": [null, null, 2210, 1110, 520, 215, 69.7, 19.4], "PBEsol": [null, null, 2160, 1080, 505, 207, 66.5, 18.3], "LAK": [null, null, 2410, 1230, 586, 247, 82.3, 23.5]}}, "in_a_12_nm_trench_with_a_1_nm_liner": {"resistance_by_the_grains'_length_Ohm_per_um": {"a third of the conductor's width": {"r²SCAN": 1370, "PBEsol": 1350, "LAK": 1460}, "the conductor's width": {"r²SCAN": 743, "PBEsol": 722, "LAK": 832}, "three times the conductor's width": {"r²SCAN": 535, "PBEsol": 513, "LAK": 622}, "endless": {"r²SCAN": 431, "PBEsol": 409, "LAK": 517}}, "range_across_methods_at_the_usual_length_as_percent_of_their_mean": 14.0}, "in_a_12_nm_trench_with_calculated_walls": {"method": "DFT gave the Bloch states' reflections at one face under a thin layer, which a learned potential quenched and DFT relaxed, and from those the share of their drift that a thick film loses there (1 for a diffuse face). One minus that is taken as Fuchs' specularity on all four walls of every grain, whatever their orientations, and a loss over 1 is extrapolated. That is only a rough guide, above all where the conductor is narrower than its mean free path.", "lab_check": "This method missed its lab check. The main method differed from 14 measured rises in resistivity of thin single-crystal films, of 6 elemental metals, by a factor of 1.8 on average (all too low), with a guessed roughness or cover and the other face diffuse. In the one magnet it was over fourfold too low. It differed from 12 measured effects of covering or roughening a face by a factor of 2.0 on average, and on differences between one metal's covers did hardly better than predicting none. Nearly all of those measurements are from one laboratory. No compound has a firm check. Earlier calculations of scattering at faces missed too.", "walls": [{"face": "Ru(0001), under a thin quenched layer of TiN", "trench_has": "a 1 nm liner", "note": "That face's own record has a doubt.", "r²SCAN": {"drift_lost": 0.67, "in_each_sample": [0.68, 0.66], "whole_line's_resistance_against_that_with_diffuse_walls_percent": -7}, "PBEsol": {"drift_lost": 0.67, "in_each_sample": [0.69, 0.66], "whole_line's_resistance_against_that_with_diffuse_walls_percent": -7}, "LAK": {"drift_lost": 0.67, "in_each_sample": [0.68, 0.65], "whole_line's_resistance_against_that_with_diffuse_walls_percent": -7}}, {"face": "Ru(0001), under a thin quenched layer of SiO2", "trench_has": "no liner", "r²SCAN": {"drift_lost": 0.49, "in_each_sample": [0.51, 0.47], "whole_line's_resistance_against_that_with_diffuse_walls_percent": -10}, "PBEsol": {"drift_lost": 0.49, "in_each_sample": [0.51, 0.47], "whole_line's_resistance_against_that_with_diffuse_walls_percent": -11}, "LAK": {"drift_lost": 0.5, "in_each_sample": [0.51, 0.48], "whole_line's_resistance_against_that_with_diffuse_walls_percent": -10}}, {"face": "Ru(0001), under a thin quenched layer of TaN", "trench_has": "a 1 nm liner", "r²SCAN": {"drift_lost": 0.76, "in_each_sample": [0.79, 0.72], "whole_line's_resistance_against_that_with_diffuse_walls_percent": -5}, "PBEsol": {"drift_lost": 0.76, "in_each_sample": [0.79, 0.73], "whole_line's_resistance_against_that_with_diffuse_walls_percent": -6}, "LAK": {"drift_lost": 0.75, "in_each_sample": [0.79, 0.72], "whole_line's_resistance_against_that_with_diffuse_walls_percent": -5}}]}, "against_copper": {"about": "Copper's line is calculated likewise, in the same trench and functional, from 24 boundaries. Where a ratio stays near 1, a small error moves the widths a long way. Copper's calculated boundaries resist several times less than measured polycrystals imply, and some other metals' came nearer, so a comparison may well favour copper. An equal error in two conductors wouldn't cancel.", "with no liner, against copper with a 2 nm liner, in trenches of 9 to 50 nm": {"resistance_over_copper's_in_r²SCAN_by_width": [null, null, 0.798, 1.01, 1.27, 1.59, 2.03, 2.54], "trench_widths_at_which_it_resists_less_nm": {"r²SCAN": "9 to 11.9", "PBEsol": "9 to 12.1", "LAK": "9 to 11.2"}, "those_in_r²SCAN_if_boundaries_resisted_three_times_as_much": {"in both": "9 to 10.3", "in copper alone": "9 to 17.5"}}, "with a 0.5 nm liner, against copper with a 2 nm liner, in trenches of 9 to 50 nm": {"resistance_over_copper's_in_r²SCAN_by_width": [null, null, 0.968, 1.18, 1.43, 1.73, 2.14, 2.62], "trench_widths_at_which_it_resists_less_nm": {"r²SCAN": "9 to 10.2", "PBEsol": "9 to 10.4", "LAK": "9 to 9.7"}, "those_in_r²SCAN_if_boundaries_resisted_three_times_as_much": {"in both": "none", "in copper alone": "9 to 15.4"}}, "with a 1 nm liner, against copper with a 2 nm liner, in trenches of 9 to 50 nm": {"resistance_over_copper's_in_r²SCAN_by_width": [null, null, 1.2, 1.4, 1.63, 1.9, 2.26, 2.7], "trench_widths_at_which_it_resists_less_nm": {"r²SCAN": "none", "PBEsol": "none", "LAK": "none"}, "those_in_r²SCAN_if_boundaries_resisted_three_times_as_much": {"in both": "none", "in copper alone": "9 to 13"}}, "with no liner, against copper with a 1 nm liner, in trenches of 7 to 50 nm": {"resistance_over_copper's_in_r²SCAN_by_width": [null, 1.16, 1.36, 1.53, 1.72, 1.97, 2.31, 2.72], "trench_widths_at_which_it_resists_less_nm": {"r²SCAN": "none", "PBEsol": "none", "LAK": "none"}, "those_in_r²SCAN_if_boundaries_resisted_three_times_as_much": {"in both": "none", "in copper alone": "7 to 11.3"}}, "with a 1 nm liner, against copper with a 1 nm liner, in trenches of 7 to 50 nm": {"resistance_over_copper's_in_r²SCAN_by_width": [null, 1.99, 2.05, 2.12, 2.21, 2.34, 2.57, 2.89], "trench_widths_at_which_it_resists_less_nm": {"r²SCAN": "none", "PBEsol": "none", "LAK": "none"}, "those_in_r²SCAN_if_boundaries_resisted_three_times_as_much": {"in both": "none", "in copper alone": "none"}}}, "conventional_cell_by_method": {"r²SCAN": {"a_A": 2.7041, "c_A": 4.2623}, "PBEsol": {"a_A": 2.6912, "c_A": 4.2476}, "LAK": {"a_A": 2.7402, "c_A": 4.312}}, "primitive_cell_in_r²SCAN": {"vectors_A": [[2.7041, 0.0, 0.0], [-1.3521, 2.3418, 0.0], [0.0, 0.0, 4.2623]], "fractional_sites": [["Ru", 0.3333, 0.6667, 0.25], ["Ru", 0.6667, 0.3333, 0.75]]}, "notes_on_the_results": {"doubts": ["The bulk's resistivity in LAK differs from r²SCAN's by +28%, and its volume by +3.9%.", "At 2 of its 24 boundaries, in one method or more, a crystal's potential in the slab strays from its bulk's by over 0.15 eV somewhere, so the slab may be too short."]}, "run_times": ["r²SCAN relaxation of the crystal, with a search for lower electronic states, in the DFT code (2 atoms): 27 s on 16 vCPUs (AMD EPYC).", "PBEsol relaxation of the crystal, with a search for lower electronic states, in the DFT code (2 atoms): 21 s on 16 vCPUs (AMD EPYC).", "LAK relaxation of the crystal, with a search for lower electronic states, in the DFT code (2 atoms): 23 s on 32 vCPUs (AMD EPYC).", "r²SCAN phonons and phonon-limited resistivity, in the DFT code (2 atoms): 175 s on 32 vCPUs (AMD EPYC).", "PBEsol phonons and phonon-limited resistivity, in the DFT code (2 atoms): 150 s on 32 vCPUs (AMD EPYC).", "LAK phonons and phonon-limited resistivity, in the DFT code (2 atoms): 229 s on 32 vCPUs (AMD EPYC)."]}